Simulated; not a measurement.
{"formula": "La2AuScTe5", "space_group": "Cmc2_1", "property": "point defect", "of": {"defect": "Te vacancy", "site": ["Te", "4a", 0, 0.042, 0.6249]}, "method": {"name": "HSE06 supercell at one k-point, with the atoms held where r²SCAN+rVV10 left them after a search in PBEsol, and corrected for its size", "program": "VASP 6.6.1, with our DFT code for the band gap and the permittivities, and pydefect 0.10.1 for the correction", "known_error": "Seven anion vacancies' levels were 0.5 eV from measured ones on average."}, "notes": ["VASP then ran HSE06 on three of the defect's structures and on the perfect cell, with the atoms held. Those are the states that were stable in r²SCAN or might become so, and the hybrid hasn't tested any other charge. The valence-band top is the perfect cell's highest level, moved by r²SCAN's step from its k-point to the true top, and the gap of 0.4 eV is HSE06's by our DFT code. These values leave out spin–orbit coupling, which hardly changes the ground state's gap.", "Only the nearest neighbours are listed, so longer bonds may be left out.", "The remaining notes are on the crystal's structure and ground state.", "The ground state's band edges weren't searched for again with spin–orbit coupling, so its gap with that may be too wide. The ground state's two gaps alone don't show whether spin–orbit coupling has inverted the bands.", "Without spin–orbit coupling, a narrow gap in r²SCAN+rVV10 of a compound of Sb, Te, Hg or Tl can be too wide as well as too narrow."], "caution": "Some of these results are doubtful; see the notes after them.", "values": {"host_band_gap_eV": 0.45, "stable_charges": [0], "transition_levels": []}, "structure": {"cell": {"a": 4.347, "b": 18.966, "c": 12.997}, "sites": [["La", "4a", 0, 0.115, 0], ["La", "4a", 0, 0.1242, 0.3813], ["Au", "4a", 0, 0.4252, 0.2371], ["Sc", "4a", 0, 0.1871, 0.6803], ["Te", "4a", 0, 0.042, 0.6249], ["Te", "4a", 0, 0.2898, 0.0283], ["Te", "4a", 0, 0.3007, 0.343], ["Te", "4a", 0, 0.3484, 0.6885], ["Te", "4a", 0, 0.499, 0.9164]], "relaxed_in": "r²SCAN+rVV10", "starting_structure": "a calculated one from the Alexandria database"}, "ground_state": {"method": "r²SCAN+rVV10", "program": "our DFT code", "energy_above_hull_meV_per_atom": 37, "magnetic_order": "none"}, "notes_on_the_results": {"notes": ["Charges from +2 to −2 were calculated, in a supercell of 54 atoms whose images lie 11.5 Å apart. There, at one mean-value k-point, away from Γ, VASP relaxed 13 defect structures with PBEsol, and then, with r²SCAN+rVV10, the best at each charge that the defect held. A relaxation stops, often at its first step in the second functional, once it is predicted to gain under 4 meV more in the first or 8 meV in the second, and that gain is counted. One that runs out of steps may have up to 50 meV left. The size correction (after Kumagai and Oba) uses a static permittivity taken as 21 to 22 by axis. In our DFT code's perturbation theory with r²SCAN a polar vibration is too near zero in frequency to fix the permittivity, and that vibration is taken as real and very soft. That functional gives this crystal a direct gap of only 0.16 eV, so the permittivity is a rough one, from a coarse k-mesh that avoids the points of high symmetry. Of three sites it is on the one that is lowest at a charge of +2, by 0.64 and 0.99 eV in PBEsol. Its other charges were started only there, and on another site its levels may differ. Of the five sites that Te has, only three were calculated.", "The defect is neutral at every Fermi level, with no level found in the gap. No positive state was found to be stable in the gap (though the crossing (+1/0) lies only 0.27 eV inside the valence band). No negative state was found to be stable in the gap (though the crossing (0/−1) lies only 0.32 eV inside the conduction band).", "Counting from the valence-band top, the study from r²SCAN+rVV10's energies, in the same gap, has no level in the gap.", "At a charge of 0, one Au atom nearby moves 1.5 Å, and then has 1 Au at 2.58 Å, 1 Te at 2.69 Å, 1 Sc at 2.96 Å and 1 La at 3.29 Å, while one other Au atom moves 0.9 Å towards the site.", "Much of the conduction-band bottom lies on La, whose 4f levels r²SCAN+rVV10 misplaces, so the defect's levels are less sure than usual."]}, "run_times": {"this_property": ["Our DFT code, r²SCAN single point, 2 runs (18 atoms): 29 s (20 k-points) and 60 s (80 k-points) on 4 vCPUs (AMD EPYC).", "Our DFT code, r²SCAN single point with band energies, 2 runs (18 atoms, 80 k-points): 11 s (bands at 4 k-points) and 44 s (bands at 69 k-points) on 16 vCPUs (AMD EPYC).", "Our DFT code, r²SCAN single point with band energies (18 atoms, 60 k-points, bands at 4 k-points): 58 s on 4 vCPUs (Intel Xeon).", "Our DFT code, HSE06 single point (18 atoms, 48 k-points): 9.2 min on 32 vCPUs (Intel Xeon).", "Our DFT code, HSE06 single point with band energies (18 atoms, 48 k-points, bands at 4 k-points): 20 min on 32 vCPUs (Intel Xeon).", "Our DFT code, r²SCAN DFPT permittivity and Born charges with their ground state (18 atoms, 20 k-points): 5.5 min on 16 vCPUs (AMD EPYC).", "Our DFT code, r²SCAN DFPT Γ-point phonons with their ground state (18 atoms, 20 k-points): 52 min on 16 vCPUs (AMD EPYC).", "pydefect, finite-size charge corrections, 16 runs: 1 to 3 s each on 4 vCPUs, summing to 27 s.", "Its runs, timed or not, include those on the perfect crystal, and the semilocal search for the defect's structures."]}}